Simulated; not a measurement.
{"formula": "Tl3SbS3", "space_group": "R3m", "property": "point defect", "of": {"defect": "Cl on S's site"}, "method": {"name": "HSE06 supercell at one k-point, with the atoms held where r²SCAN+rVV10 left them after a search in PBEsol, and corrected for its size", "program": "VASP 6.6.1, with our DFT code for the band gap and the permittivities, and pydefect 0.10.1 for the correction"}, "notes": ["Charges from +3 to −1 were calculated, in a supercell of 56 atoms whose images lie 12.1 Å apart. There, at one mean-value k-point, away from Γ, VASP relaxed 16 defect structures with PBEsol, and then, with r²SCAN+rVV10, the best at each charge that the defect held. A relaxation stops, often at its first step in the second functional, once it is predicted to gain under 4 meV more in the first or 8 meV in the second, and that gain is counted. One that runs out of steps may have up to 50 meV left. The size correction (after Kumagai and Oba) uses a static permittivity of 18 to 24 by axis.", "Only the nearest neighbours are listed, so longer bonds may be left out.", "The remaining notes are on the crystal's structure and ground state.", "The gap in r²SCAN+rVV10 is typically 20 to 30% too narrow, by our tests.", "With spin–orbit coupling a gap in r²SCAN+rVV10 is usually too narrow, so it needn't be nearer the real one than the gap without."], "caution": "Some of these results are doubtful; see the notes after them.", "values": {"host_band_gap_eV": 1.93, "stable_charges": null, "transition_levels": [{"charges": "+1/-1", "above_valence_band_eV": null, "below_conduction_band_eV": null}]}, "structure": {"cell": {"a": 9.525, "c": 7.39}, "sites": [["Tl", "9b", 0.128, 0.872, 0], ["Sb", "3a", 0, 0, 0.5694], ["S", "9b", 0.13, 0.87, 0.411]], "relaxed_in": "r²SCAN+rVV10", "starting_structure": "a calculated one from the Materials Project"}, "ground_state": {"method": "r²SCAN+rVV10", "program": "our DFT code", "energy_above_hull_meV_per_atom": 0, "magnetic_order": "none"}, "notes_on_the_results": {"notes": ["VASP then ran HSE06 on four of the defect's structures and on the perfect cell, with the atoms held. Those are the states that were stable in r²SCAN or might become so, and the hybrid hasn't tested any other charge. The valence-band top is the perfect cell's highest level, moved by r²SCAN's step from its k-point to the true top, and the gap of 1.9 eV is HSE06's by our DFT code. These values leave out spin–orbit coupling, which narrows the ground state's gap by 0.32 eV.", "As the Fermi level rises through the gap, the defect's charge seems to go from +1 to −1. (+1/−1) isn't settled: at a charge of 0, the study in r²SCAN, with self-interaction taken out, traps its electron, and the hybrid binds it less than that study does, and by under 0.6 eV if at all, on a structure from that study. Whatever that state's energy, the charges +1 and −1 cross 1.63 eV above the valence-band top and 0.30 eV below the conduction-band bottom, so the donor level is at least that deep. The charge of −1 may not be stable at all, since the state at a charge of 0 may lie lower.", "Counting from the valence-band top, the study from r²SCAN+rVV10's energies, in the same gap, has (+1/0) at 1.55 eV; (0/−1) at 1.60 eV.", "At a charge of +1, it has 1 Sb at 2.63 Å and 2 Tl at 3.17 Å, where S had 1 Sb at 2.44 Å and 2 Tl at 3.02 Å. At a charge of −1, it has 5 Tl at 3.00 to 3.32 Å, 2 Sb at 3.05 to 3.13 Å and 2 S at 3.58 to 3.63 Å, where S had 1 Sb at 2.44 Å and 4 Tl at 3.02 to 3.49 Å, and lies 0.7 Å off the site, and one S atom has moved 0.9 Å away from the defect's site.", "At a charge of −1 the extra electrons spread widely from each of the search's usual starting structures that settled in PBEsol, whose conduction band lies too low. So three distorted starting structures were relaxed again at a k-point where that band lies 0.24 eV higher. The lowest structure that kept those electrons localised was relaxed in r²SCAN+rVV10 at the usual k-point, and kept them there too.", "These further numbers aren't settled. A state at a charge of 0 isn't counted, since a carrier is bound less than in r²SCAN with its self-interaction taken out. If it is counted, then by HSE06's own states, at +1, 0 and −1, the metastable (+1/0) lies 0.29 eV below the conduction-band bottom."], "on_the_method": {"known_error": "Twenty donors' levels were 0.13 eV from measured ones on average, but the eight deeper than 0.1 eV were 0.3 off and the worst 1.2."}}, "run_times": {"this_property": ["Our DFT code, r²SCAN single point, 2 runs (7 atoms): 7 s (54 k-points) and 9 s (6×6×6 k-mesh) on 4 vCPUs (AMD EPYC).", "Our DFT code, r²SCAN single point with band energies, 3 runs (7 atoms, 54 k-points): from 7 s (bands at 12 k-points) to 13 s (bands at 62 k-points) on 4 vCPUs (AMD EPYC), summing to 32 s.", "Our DFT code, HSE06 single point with band energies (7 atoms, 54 k-points, bands at 2 k-points): 30 s on 16 vCPUs (AMD EPYC).", "Our DFT code, r²SCAN single point with band energies (7 atoms, 100 k-points, bands at 4 k-points): 7 s on 4 vCPUs (AMD EPYC).", "Our DFT code, r²SCAN DFPT Γ-point phonons, permittivity and Born charges with their ground state (7 atoms, 100 k-points, further k-points of its own for the field's response): 26 s on 16 vCPUs (AMD EPYC).", "pydefect, finite-size charge corrections, 21 runs: 2 to 3 s each on 4 vCPUs (AMD EPYC), summing to 47 s.", "Its runs, timed or not, include those on the perfect crystal, and the semilocal search for the defect's structures."]}}